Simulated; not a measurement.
{"formula": "MgSnO3", "space_group": "R-3", "property": "point defect", "of": {"defect": "Mg on Sn's site"}, "method": {"name": "r²SCAN supercell at one k-point, searched from several starting structures in PBEsol, corrected for its size, and set against HSE06's band edges", "program": "VASP 6.6.1, with our DFT code for the band edges and the permittivity, and pydefect 0.10.1 for the correction", "known_error": "This sort of defect wasn't checked systematically, but donors' levels deeper than 0.1 eV were 0.4 eV from measured ones on average, and anion vacancies' 0.6 eV; formation energies were 0.5 eV off for Schottky and Frenkel pairs, nearly all in halides, and a like calculation of neutral oxygen vacancies was 0.8 eV off."}, "notes": ["Charges from +2 to −2 were calculated, in a supercell of 80 atoms whose images lie 10.5 Å apart. There, at one mean-value k-point, away from Γ, VASP relaxed 19 defect structures with PBEsol, and then, with r²SCAN, the best at each charge that the defect held. A relaxation stops, often at its first step in the second functional, once it is predicted to gain under 4 meV more in the first or 8 meV in the second, and that gain is counted. One that runs out of steps may have up to 50 meV left. The size correction (after Kumagai and Oba) uses a static permittivity of 9.7 to 10.4 by axis.", "Each charge's spin was chosen at a k-point that splits degenerate levels, and in PBEsol unless another came close there, so a higher one may be the true one. Only the nearest neighbours are listed, so longer bonds may be left out.", "The remaining notes are on the crystal's structure and ground state.", "The gap in r²SCAN is typically 20 to 30% too narrow, by our tests."], "caution": "Some of these results are doubtful; see the notes after them.", "values": {"stable_charges": null, "transition_levels": null, "formation_energy_with_fermi_level_at_valence_band_top_eV": null, "formation_energy_with_fermi_level_in_mid_gap_eV": null}, "structure": {"cell": {"a": 5.265, "c": 14.102}, "sites": [["Mg", "6c", 0, 0, 0.1435], ["Sn", "6c", 0, 0, 0.3523], ["O", "18f", 0.0056, 0.3031, 0.2512]], "relaxed_in": "r²SCAN", "starting_structure": "a calculated one from the Materials Project"}, "ground_state": {"method": "r²SCAN", "program": "our DFT code", "energy_above_hull_meV_per_atom": 9, "magnetic_order": "none"}, "notes_on_the_results": {"notes": ["The band edges are HSE06's, by our DFT code, 4.5 eV apart. Aligned by the mean electrostatic potential, HSE06's valence-band top lies 0.79 eV below r²SCAN's, and its conduction-band bottom 0.18 eV above r²SCAN's, whose gap is 3.54 eV with the supercell's settings. These values leave out spin–orbit coupling, which hardly changes the ground state's gap. Unless it is said below, a deep level stays put while those edges move, so its depth changes by that edge's shift.", "The defect's levels aren't settled, since at a charge of 0 a run didn't finish or didn't settle.", "The study goes on without counting those runs of the defect, so none of the numbers below is settled. As the Fermi level rises through the gap, the defect's charge goes from +1 to −1, then −2. (+1/−1) isn't settled: at a charge of 0, a state that holds its hole may be missing. The charge of +1 may not be stable at all, since the state at a charge of 0 may lie lower. (−1/−2) lies 2.26 eV above the valence-band top and 2.25 eV below the conduction-band bottom: its hole traps itself on a single O (one with 3 Mg and 1 Sn neighbours). That comes from the closed shell's own orbital, counted from the band edge, which avoids the self-interaction that spreads such a carrier. This level moves with that edge, so HSE06's shift is no part of its depth.", "At a charge of −2, it has 6 O at 2.04 to 2.19 Å, where Sn had 6 O at 2.03 to 2.13 Å. At a charge of +1, with three unpaired electrons and 63% of the atoms' spin on three O, it has 6 O at 2.00 to 2.07 Å, where Sn had 6 O at 2.03 to 2.13 Å. At a charge of −1 the defect has the trapped hole. 71% of its orbital is on one O, with 18% on another O nearby. The first O's 3 bonds to Mg, of 2.00 to 2.10 Å, lengthen by between 0.00 and 0.43 Å, and its bond to Sn, of 2.05 Å, lengthens by 0.10 Å. The O moves 0.30 Å relative to those neighbours.", "Formation energy, not settled: 2.68 eV with the Fermi level in mid-gap (2.97 eV at the valence-band top and −1.83 eV at the conduction-band bottom), under the conditions of growth that favour the defect most, with chemical potentials, counted from the elements at 0 K, of −4.88 eV for Mg and −3.41 eV for Sn, in equilibrium with O₂ gas at 1000 K and 1 bar, solid SnO₂ from the Materials Project and solid Mg₂SnO₄ from Alexandria. Under the conditions that favour it least, it costs 1.70 eV more. Where the energy is below zero, the defect would form until it had moved the Fermi level. These energies put the crystal 9 meV per atom above its competing phases of other formulas, which is within the functional's error, so it is taken as level with them, which narrows the chemical potentials' range or fixes them.", "At a charge of −1 the defect can capture an electron from the conduction-band bottom, which frees 2.25 eV. Its luminescence isn't settled, since its levels aren't, so these numbers are only for information. The atoms then move, by 2.3 amu^½ Å in mass-weighted distance, and give 1.34 eV to phonons, so the emission peaks at 0.91 eV. Of that relaxation, 0.37 eV is the correction for the cell's size, mostly for the ions' polarisation beyond it. The motion and its forces are only those within the cell. By the forces that set off that motion, the phonons' mean energy is 53 meV, and so the Huang–Rhys factor is 25. That makes the band 0.63 eV wide at half its height in the cold, and 0.72 eV at 300 K. The two states' parabolas cross 0.15 eV up, which is the classical barrier to capture without light. Any error in HSE06's gap passes into these energies.", "At a charge of 0 at least one starting structure didn't settle, or rearranged the whole cell, and is left out.", "These further numbers aren't settled. A state at a charge of 0 isn't counted, since this method can't put a further, loosely held hole on the same footing as the trapped first one. If it is counted, then by r²SCAN's own states, at +2, +1, 0, −1 and −2, without the trapped one, (+1/0) lies 1.12 eV above the valence-band top, and (0/−1) lies 1.33 eV above the valence-band top."]}, "run_times": {"this_property": ["Our DFT code, r²SCAN single point (10 atoms, 98 k-points): 7 s on 4 vCPUs (Intel Xeon Platinum 8259CL).", "Our DFT code, HSE06 single point with band energies (10 atoms, 4×4×4 k-mesh, bands at 2 k-points): 11 s on 16 vCPUs (AMD EPYC).", "Our DFT code, r²SCAN single point with band energies (10 atoms, 196 k-points, bands at 4 k-points): 7 s on 4 vCPUs (Intel Xeon Platinum 8488C).", "Our DFT code, r²SCAN DFPT Γ-point phonons, permittivity and Born charges with their ground state (10 atoms, 98 k-points, further k-points of its own for the field's response): 9 s on 16 vCPUs (AMD EPYC).", "pydefect, finite-size charge corrections, 26 runs: 2 to 5 s each on 4 vCPUs, summing to 76 s.", "Its runs, timed or not, include those on the perfect crystal, and any on an element, but not those behind its hull of competing phases."]}}